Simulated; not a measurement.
{"formula": "(P3N5H5Cl4)(P2O2NCl4)", "space_group": "P-1", "property": "relaxed structure and formation energy", "method": {"name": "r²SCAN+rVV10", "program": "dft", "known_error": "On molecular and organic crystals with hydrogen in our tests, none with a Hubbard U, it put 14 formation energies 0.1 eV per atom below their measured enthalpies, and made volumes 5% too small, on average. Its competing phases and elements may have used any of our builds. Put on one zero, their energies agreed within 0.13 meV per atom in nine of ten, but about one magnetic run in fifty ended in another state."}, "notes": ["A learned potential took the relaxation's first steps, and DFT finished it. No distortion of lower symmetry was looked for, except any that an order of spins or orbitals brings, so the crystal may be unstable against one.", "The hull is built from a list of measured and predicted phases of these elements, in the same method. Most of those were relaxed by a learned potential and then loosely by DFT, which in a few left the potential's cell as it was.", "The cohesive energy is relative to free atoms, and not to free molecules.", "A label such as P1 counts that element's sites, in the structure's order.", "Our list of phases has no other structure of this formula, so none was compared.", "In a crystal of molecules, the gap in r²SCAN+rVV10 was typically 35 to 45% narrower than by G₀W₀ in our tests."], "values": {"formation_energy_eV_per_atom": -0.844, "energy_above_hull_meV_per_atom": 48, "cohesive_energy_eV_per_atom": 3.71, "band_gap_eV": 4.47, "gap_is_direct": false, "least_direct_gap_eV": 4.49, "density_g_per_cm3": 2.03, "volume_Å3_per_atom": 17.56, "magnetic_order": "none", "dimensions_of_bonding": 0, "is_polar": false, "nearest_neighbours_Å": {"N–H": 1.02, "P–O": 1.48, "P–N": 1.56, "P–Cl": 1.99}, "neighbours": {"P1": "4 N at 1.59 to 1.71 Å", "P2 and P3": "2 N at 1.56 to 1.63 Å (114 to 118° apart) and 2 Cl at 1.99 to 2.01 Å", "P4 and P5": "1 O at 1.48 Å, 1 N at 1.58 Å (O–P–N 115°) and 2 Cl at 2.01 to 2.03 Å", "O1 and O2": "1 P at 1.48 Å", "N1 and N5": "2 H at 1.02 Å (116° apart) and 1 P at 1.60 to 1.61 Å", "N2, N4 and N6": "2 P at 1.56 to 1.59 Å (122 to 134° apart)", "N3": "1 H at 1.04 Å and 2 P at 1.63 and 1.71 Å (P–N–P 128°)", "H1, H2 and H4": "1 N at 1.02 Å, facing 1 O at 1.88 to 1.90 Å (N–H···O 158 to 173°)", "H3": "1 N at 1.04 Å, facing 1 O at 1.74 Å (N–H···O 163°)", "H5": "1 N at 1.02 Å, facing 1 N at 2.13 Å (N–H···N 164°)", "Cl1, Cl2, Cl3, Cl4, Cl5, Cl6, Cl7 and Cl8": "1 P at 1.99 to 2.03 Å"}, "lowest_mixture_of_other_formulas": [{"formula": "PNCl2", "space_group": "P4_1", "share_of_atoms": 0.462, "formation_energy_eV_per_atom": -0.78, "structure_is_from": "our own calculations"}, {"formula": "NH4Cl", "space_group": "P-43m", "share_of_atoms": 0.288, "formation_energy_eV_per_atom": -0.706, "structure_is_from": "the Materials Project"}, {"formula": "PON", "space_group": "I2_12_12_1", "share_of_atoms": 0.202, "formation_energy_eV_per_atom": -1.325, "structure_is_from": "the Materials Project"}, {"formula": "POCl3", "space_group": "Pnma", "share_of_atoms": 0.048, "formation_energy_eV_per_atom": -1.275}], "energy_above_that_mixture_meV_per_atom": 48}, "structure": {"cell": {"a": 7.979, "b": 10.725, "c": 11.288, "alpha": 99.58, "beta": 100.41, "gamma": 100.71}, "sites": [["P", "2i", 0.0513, 0.238, 0.3406], ["P", "2i", 0.0608, 0.7856, 0.9177], ["P", "2i", 0.2323, 0.6426, 0.774], ["P", "2i", 0.3181, 0.6828, 0.3654], ["P", "2i", 0.3811, 0.1583, 0.6908], ["O", "2i", 0.189, 0.1416, 0.6612], ["O", "2i", 0.2761, 0.6195, 0.4671], ["N", "2i", 0.0313, 0.1141, 0.4031], ["N", "2i", 0.0575, 0.1937, 0.2003], ["N", "2i", 0.117, 0.6841, 0.6583], ["N", "2i", 0.1844, 0.6863, 0.8999], ["N", "2i", 0.2144, 0.3403, 0.4328], ["N", "2i", 0.4833, 0.2509, 0.6193], ["H", "2i", 0.0465, 0.9735, 0.6417], ["H", "2i", 0.0677, 0.1272, 0.4964], ["H", "2i", 0.1561, 0.663, 0.5757], ["H", "2i", 0.2334, 0.4377, 0.4379], ["H", "2i", 0.3133, 0.3087, 0.4805], ["Cl", "2i", 0.0875, 0.2719, 0.9683], ["Cl", "2i", 0.167, 0.8103, 0.3375], ["Cl", "2i", 0.2104, 0.9559, 0.0174], ["Cl", "2i", 0.2089, 0.4513, 0.7358], ["Cl", "2i", 0.2361, 0.547, 0.2062], ["Cl", "2i", 0.473, 0.219, 0.8743], ["Cl", "2i", 0.4415, 0.9817, 0.6597], ["Cl", "2i", 0.4857, 0.7083, 0.7792]], "relaxed_in": "r²SCAN+rVV10", "before_relaxation": {"source": "a calculated one from the Materials Project", "space_group": "P-1", "cell": {"a": 7.994, "b": 11.309, "c": 11.778, "alpha": 99.59, "beta": 100.56, "gamma": 100.7}, "sites": [["P", "2i", 0.045, 0.239, 0.3411], ["P", "2i", 0.0701, 0.7872, 0.9091], ["P", "2i", 0.2473, 0.6535, 0.7725], ["P", "2i", 0.3151, 0.6767, 0.3647], ["P", "2i", 0.3882, 0.1593, 0.687], ["O", "2i", 0.1941, 0.1323, 0.6513], ["O", "2i", 0.2768, 0.6151, 0.4632], ["N", "2i", 0.0234, 0.12, 0.3997], ["N", "2i", 0.054, 0.1983, 0.2059], ["N", "2i", 0.1251, 0.6872, 0.6593], ["N", "2i", 0.2009, 0.6969, 0.8943], ["N", "2i", 0.2071, 0.3366, 0.4333], ["N", "2i", 0.4886, 0.2518, 0.6203], ["H", "2i", 0.0519, 0.9647, 0.6447], ["H", "2i", 0.0598, 0.13, 0.4897], ["H", "2i", 0.1598, 0.6631, 0.5788], ["H", "2i", 0.2274, 0.4299, 0.4395], ["H", "2i", 0.3007, 0.3053, 0.4844], ["Cl", "2i", 0.074, 0.2682, 0.9793], ["Cl", "2i", 0.149, 0.7889, 0.3344], ["Cl", "2i", 0.2125, 0.9531, 0.0016], ["Cl", "2i", 0.2327, 0.4721, 0.7398], ["Cl", "2i", 0.2431, 0.5467, 0.2115], ["Cl", "2i", 0.4656, 0.2214, 0.8649], ["Cl", "2i", 0.4692, 0.9978, 0.6658], ["Cl", "2i", 0.4988, 0.7198, 0.7739]]}}, "notes_on_the_results": {"notes": ["Through its 4 N, P1 shares corners with 2 P (P–N–P 128 to 129°). Through their 2 N and 2 Cl, P2 and P3 each share corners with 2 P (P–N–P 122 to 129°). Through their 1 O, 1 N and 2 Cl, P4 and P5 each share a corner with 1 P (P–N–P 134°).", "The strongest bonds, judged by their lengths, form separate P₃N₅H₅Cl₄ and P₂O₂NCl₄ groups, and the shortest contact between those is O–H at 1.74 Å. Between atoms other than H it is O–N at 2.75 Å.", "The formation energy is relative to black P (measured enthalpies usually start from red P or else from white P, which lies higher), O₂ molecules, N₂ molecules, H₂ molecules and Cl₂ molecules.", "The PNCl₂ in the mixture lies 26 meV per atom below a measured form, which is in space group Pnma (COD 1527202).", "The relaxed crystal is itself among the listed phases, one from the Materials Project, and the Materials Project or the COD lists a sample in its space group.", "No moments survive from a start with parallel spins.", "The band gap is indirect, from the zone-boundary point k = (0, 0.5, −0.5) to the zone-boundary point k = (0.5, −0.5, 0). The least direct gap lies at the zone-boundary point k = (−0.5, 0.5, 0.5). Here k is in the reciprocal axes of the conventional cell."]}, "run_times": {"relaxation_and_ground_state": ["The learned potential PET-MAD, first guess at the structure, which DFT may not use (52 atoms): 19 s on 4 vCPUs (Intel Xeon).", "r²SCAN+rVV10 single point (52 atoms, 12 k-points, spin-polarised): 15 s on 16 vCPUs (AMD EPYC).", "r²SCAN+rVV10 relaxation, 2 runs (52 atoms): 35 s (45 k-points, 2 steps) and 42 s (12 k-points, 13 steps) on 16 vCPUs.", "r²SCAN+rVV10 single point with band energies, 3 runs (52 atoms, 12 k-points): from 14 s (bands at 15 k-points) to 46 s (bands at 75 k-points) on 16 vCPUs, summing to 1.7 min.", "Together these used 53 vCPU-minutes."]}}